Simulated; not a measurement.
{"formula": "Ag2SeO3", "space_group": "P2_1/c", "property": "spin–orbit splittings at the band edges", "method": {"name": "r²SCAN with spin–orbit coupling", "program": "dft", "known_error": "In our tests on 11 semiconductors with no atom heavier than tellurium, r²SCAN's split-off energies were typically 5% under the measured ones (in Carrier and Wei, arXiv:cond-mat/0403409), while its gaps are usually too narrow, and its spin splittings have had only one test against measurement (Sakano et al., arXiv:1205.3005)."}, "notes": ["The bands, and so the gap, were made self-consistent with spin–orbit coupling, with no atom moved.", "The crystal has an inversion, which with time reversal keeps every level twofold, so no band's spins are split.", "Coordinates of k are in the reciprocal axes of the conventional cell.", "The remaining notes are on the crystal's structure and ground state.", "r²SCAN puts Cu's and Ag's filled d levels too high, so such a compound's gap is typically 0.8 to 1.5 eV too narrow, and can close."], "structure": {"cell": {"a": 4.821, "b": 10.358, "c": 6.986, "beta": 89.7}, "sites": [["Ag", "4e", 0.2293, 0.0848, 0.1271], ["Ag", "4e", 0.2217, 0.7492, 0.0965], ["Se", "4e", 0.2515, 0.0924, 0.6578], ["O", "4e", 0.1034, 0.6064, 0.8557], ["O", "4e", 0.2739, 0.5347, 0.313], ["O", "4e", 0.3124, 0.2186, 0.812]], "relaxed_in": "r²SCAN", "starting_structure": "a calculated one from the Materials Project"}, "values": {"r²SCAN_gap_without_the_coupling_eV": 2.21, "r²SCAN_gap_with_the_coupling_eV": 2.19, "valence_top_at": "near k = (0.46, 0.25, −0.29)", "conduction_bottom_at": "Γ", "valence_spin_splitting_meV": 0, "valence_spin_splitting_coefficient_α_eV_Å": 0, "conduction_spin_splitting_meV": 0, "conduction_spin_splitting_coefficient_α_eV_Å": 0}, "measured": ["Measured: band gap 3.72 eV (powder, diffuse reflectance)."], "ground_state": {"method": "r²SCAN", "program": "dft", "energy_above_hull_meV_per_atom": 0, "magnetic_order": "none"}, "notes_on_the_results": {"notes": ["Without the coupling, neither edge is a threefold level that lies clear of the other bands, so no split-off energy is given."]}, "run_times": {"this_property": ["r²SCAN+SOC single point with band energies (24 atoms, 36 k-points, with a search for the band edges over many further k-points): 29 s on 16 vCPUs (AMD EPYC)."]}}